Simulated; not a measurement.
{"formula": "MoO3", "space_group": "Pnma", "property": "the electronic and static permittivities, Born charges and optical vibrations at Γ", "method": {"name": "the dielectric response, starting from the crystal as relaxed in revPBE+D3", "program": "our DFT code", "run_in": "revPBE+D3", "as_run": ["Our DFT code calculated the response to a field and the vibrations at Γ by perturbation theory in revPBE+D3, for the relaxed crystal."], "by_quantity": ["birefringence: revPBE+D3, of the electrons alone, at long wavelengths; in size", "refractive index: revPBE+D3, of the electrons alone, at long wavelengths"], "in_general": "Perturbation theory gives the electronic permittivity and, except in most magnets, the Born charges. Where it can't take the ground state's functional, another stands in. Harmonic vibrations give the ions' part. Against measurements, r²SCAN's electronic permittivity was typically 5% off (HSE06's 2%), at worst 31% high or 66% low, and the top frequency 3%. Across 120 crystals, r²SCAN's static permittivity was typically 4% off below 20, and 21% above. Our DFT code gives the electrons' response and force constants. A repeat uses VASP. Our own scripts take slopes where runs give only forces or Berry phases, impose symmetry and sum rules, find the modes, and apply Gonze and Lee's formulas."}, "notes": ["Our DFT code calculated the response to a field and the vibrations at Γ by perturbation theory in revPBE+D3, for the relaxed crystal."], "caution": "Some of these results are doubtful; see the notes after them.", "structure": {"cell": {"a": 14.138, "b": 3.674, "c": 3.943}, "sites": [["Mo", "4c", 0.1066, 0.25, 0.0818], ["O", "4c", 0.0897, 0.25, 0.5214], ["O", "4c", 0.2249, 0.25, 0.0424], ["O", "4c", 0.4319, 0.25, 0.5007]], "relaxed_in": "revPBE+D3", "starting_structure": "a measured one from the Crystallography Open Database"}, "values": {"electronic_permittivity": 5.28, "static_permittivity": 16.2, "refractive_index": 2.297, "birefringence": 0.466, "lowest_optical_vibration_at_Γ_in_cm⁻¹": 49, "highest_vibration_at_Γ_without_the_longitudinal_shift_in_cm⁻¹": 1031, "highest_vibration_at_Γ_with_the_longitudinal_shift_in_cm⁻¹": 1033}, "notes_on_the_results": {"notes": ["Electronic permittivity ε∞, with the ions held: 4.15 along a, 6.27 along b and 5.41 along c, with a mean of 5.28. Well below the gap and above the vibrations, the mean gives a refractive index of 2.297, and the birefringence is 0.466. Light that passes straight through the layers has indices of 2.325 and 2.504, which differ by 0.178.", "Born charges in e, as means over directions: Mo +6.21 (principal values +4.33, +6.50 and +7.81), O1 −2.16 (principal values −4.72, −1.14 and −0.62), O2 −1.11 (principal values −2.26, −0.54 and −0.53), O3 −2.94 (principal values −6.13, −1.70 and −1.00).", "Static permittivity, with the ions free and the cell held: 6.47 along a, 31.6 along b and 10.6 along c, with a mean of 16.2. For a field straight across the layers it is 6.47. Of the 10.9 that the ions add to the mean, 4.79 comes from the vibration at 255 cm⁻¹ (kinetic energy 70% O and 30% Mo), 2.38 from that at 515 cm⁻¹ (96% O) and 1.26 from that at 189 cm⁻¹ (100% O). The polar vibrations' mean frequency, weighted by what each adds and taken over inverse squares, is 288 cm⁻¹. That leaves out those under 189 cm⁻¹, which together add only 0.02.", "Optical vibrations at Γ, without the longitudinal shift, run from 49 to 1031 cm⁻¹, and number 45. The lowest one's kinetic energy is 67% Mo and 33% O, and the highest one's 85% O and 15% Mo. With the field that a long polar wave brings, the highest frequency in any direction is 1033 cm⁻¹."], "on_the_method": {"caveats": ["D3's coefficients change steeply with this crystal's size, which may have given it a false cell, energy, modulus or magnetic order."]}}, "run_times": {"this_calculation": ["Our DFT code, revPBE+D3 DFPT Γ-point phonons, permittivity and Born charges with their ground state (16 atoms, 72 k-points, 288-point k-mesh for the field's response in a reduced basis): 76 s on 16 vCPUs (AMD EPYC)."]}}